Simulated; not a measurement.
{"formula": "Na3ZnB5O10", "space_group": "P2_1/c", "property": "elastic stiffness", "method": {"name": "r²SCAN, from the stresses under small strains with the atoms relaxed, at 0 K", "program": "dft", "known_error": "In our tests of r²SCAN on semiconductors and insulators without moments, the bulk modulus was typically 6% from the measured one (167 crystals), and the shear modulus 4%, mostly too high (57)."}, "notes": ["The remaining notes are on the crystal's structure and ground state.", "The gap in r²SCAN is typically 20 to 30% too narrow, by our tests."], "caution": "Some of these results are doubtful; see the notes after them.", "values": {"bulk_modulus_GPa": null, "shear_modulus_GPa": null, "young_modulus_GPa": null, "poisson_ratio": null, "elastically_stable": null, "elastic_constants_GPa": null, "density_g_per_cm3": 2.72}, "measured": ["Measured: density 2.668 g/cm³ (calculated from X-ray cell, X-ray diffraction)."], "structure": {"cell": {"a": 6.505, "b": 18.164, "c": 7.9, "beta": 114.22}, "sites": [["Na", "4e", 0.1291, 0.0694, 0.3428], ["Na", "4e", 0.1674, 0.0803, 0.8918], ["Na", "4e", 0.2948, 0.741, 0.4201], ["Zn", "4e", 0.3566, 0.5959, 0.1978], ["B", "4e", 0.0503, 0.1952, 0.5015], ["B", "4e", 0.2956, 0.2032, 0.1698], ["B", "4e", 0.3171, 0.5768, 0.8414], ["B", "4e", 0.3274, 0.5714, 0.5357], ["B", "4e", 0.4374, 0.1658, 0.7292], ["O", "4e", 0.0863, 0.229, 0.0407], ["O", "4e", 0.126, 0.674, 0.1491], ["O", "4e", 0.1998, 0.1455, 0.6235], ["O", "4e", 0.2436, 0.5455, 0.6626], ["O", "4e", 0.2588, 0.5434, 0.9652], ["O", "4e", 0.2603, 0.5402, 0.3683], ["O", "4e", 0.3301, 0.1304, 0.1953], ["O", "4e", 0.4319, 0.6425, 0.8751], ["O", "4e", 0.4607, 0.2455, 0.7586], ["O", "4e", 0.477, 0.6298, 0.5881]], "relaxed_in": "r²SCAN", "starting_structure": "a calculated one from the Materials Project"}, "ground_state": {"method": "r²SCAN", "program": "dft", "energy_above_hull_meV_per_atom": 0, "magnetic_order": "none"}, "notes_on_the_results": {"notes": ["A strain of about 1% moves atoms by up to 0.19 Å, too far for the stresses to be taken as linear in it, so there are no reliable elastic constants. The crystal is very soft along that motion, or unstable. Atoms of the site O6, counting that element's sites in the structure's order, move furthest, one of them roughly along c, under the strain ε₃ = −1% (x along a and y in the plane of a and b).", "A linear fit to the stresses all the same gives, in GPa, C₁₁ = 46.2, C₁₂ = 27.8, C₁₃ = 38.0, C₂₂ = 76.8, C₂₃ = 29.7, C₃₃ = 109, C₄₄ = 12.5, C₅₅ = 25.4, C₆₆ = 18.7, C₁₅ = 5.5, C₂₅ = 1.9, C₃₅ = −12.0, C₄₆ = 13.2 (atoms relaxed under strains of about 1%, x along a and y in the plane of a and b). Hill's mean of those gives a bulk modulus of 43.6 GPa and a shear modulus of 13.8 GPa. These numbers may be far off, and don't count as results."]}, "run_times": {"this_property": ["r²SCAN relaxation in a fixed cell for the elastic constants, 8 runs (76 atoms, 24 k-points): from 34 s to 3.8 min (both of those: 7 steps) on 16 vCPUs, summing to 15 min."]}}